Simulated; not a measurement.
{"formula": "C28H24Cu2N6O12", "space_group": "P-1", "property": "electric field gradients and quadrupole couplings", "method": {"name": "r²SCAN+rVV10", "program": "dft", "known_error": "In our tests on 74 crystals, none a known magnet or with a U, 83 quadrupole couplings lay typically 10% from the measured ones, but small ones can be far off, and in four salts with nearly degenerate d orbitals Fe's Mössbauer splittings were mostly 1.6 to 3 times too large."}, "notes": ["The gradients are for atoms at rest. Vzz is the tensor's principal value of largest size. A coupling is the size of eQVzz/h, for the isotope's tabulated quadrupole moment Q (Stone, IAEA, INDC(NDS)-0833, 2021). A site's number counts its element's sites in the structure's order.", "The gradients are those of the magnetic state, whose order, uneven filling of the orbitals or slight distortion can give a site a gradient or an asymmetry that the structure's symmetry forbids. Where it makes a site's atoms differ, the largest is given. An NQR line leaves out the hyperfine field of that order, which would split it.", "Our tests had no ²H, and no ¹⁴N in a molecule. Where water or a CH₃, NH₃ or NH₄ group turns, a measured coupling is an average, and can be far smaller.", "The remaining notes are on the crystal's structure and ground state.", "Without a U, the gap in r²SCAN+rVV10 of a compound with moments on an open d shell can be several times too narrow.", "r²SCAN+rVV10 can choose the wrong magnetic order, or give one to a crystal that really has none."], "caution": "Some of these results are doubtful; see the notes after them.", "values": {"sites": {"N1": {"Vzz_1e21_V_per_m2": 0.64, "asymmetry": 0.25, "isotope": "14N", "quadrupole_coupling_size_MHz": 0.316, "highest_NQR_line_MHz": 0.257}, "N2": {"Vzz_1e21_V_per_m2": -5.35, "asymmetry": 0.03, "isotope": "14N", "quadrupole_coupling_size_MHz": 2.64, "highest_NQR_line_MHz": 2.0}, "N3": {"Vzz_1e21_V_per_m2": -5.54, "asymmetry": 0.03, "isotope": "14N", "quadrupole_coupling_size_MHz": 2.74, "highest_NQR_line_MHz": 2.07}, "H1": {"Vzz_1e21_V_per_m2": 2.92, "asymmetry": 0.04, "isotope": "2H", "quadrupole_coupling_size_MHz": 0.202, "highest_NQR_line_MHz": 0.154}, "H2": {"Vzz_1e21_V_per_m2": 2.76, "asymmetry": 0.03, "isotope": "2H", "quadrupole_coupling_size_MHz": 0.191, "highest_NQR_line_MHz": 0.144}, "H3": {"Vzz_1e21_V_per_m2": 2.72, "asymmetry": 0.05, "isotope": "2H", "quadrupole_coupling_size_MHz": 0.188, "highest_NQR_line_MHz": 0.144}, "H4": {"Vzz_1e21_V_per_m2": 2.63, "asymmetry": 0.08, "isotope": "2H", "quadrupole_coupling_size_MHz": 0.182, "highest_NQR_line_MHz": 0.14}, "H5": {"Vzz_1e21_V_per_m2": 2.95, "asymmetry": 0.11, "isotope": "2H", "quadrupole_coupling_size_MHz": 0.204, "highest_NQR_line_MHz": 0.159}, "H6": {"Vzz_1e21_V_per_m2": 2.84, "asymmetry": 0.05, "isotope": "2H", "quadrupole_coupling_size_MHz": 0.197, "highest_NQR_line_MHz": 0.15}, "H7": {"Vzz_1e21_V_per_m2": 2.11, "asymmetry": 0.19, "isotope": "2H", "quadrupole_coupling_size_MHz": 0.146, "highest_NQR_line_MHz": 0.116}, "H8": {"Vzz_1e21_V_per_m2": 2.78, "asymmetry": 0.02, "isotope": "2H", "quadrupole_coupling_size_MHz": 0.192, "highest_NQR_line_MHz": 0.145}, "H9": {"Vzz_1e21_V_per_m2": 2.75, "asymmetry": 0.06, "isotope": "2H", "quadrupole_coupling_size_MHz": 0.19, "highest_NQR_line_MHz": 0.145}, "H10": {"Vzz_1e21_V_per_m2": 2.7, "asymmetry": 0.03, "isotope": "2H", "quadrupole_coupling_size_MHz": 0.186, "highest_NQR_line_MHz": 0.141}, "H11": {"Vzz_1e21_V_per_m2": 2.75, "asymmetry": 0.05, "isotope": "2H", "quadrupole_coupling_size_MHz": 0.19, "highest_NQR_line_MHz": 0.145}, "H12": {"Vzz_1e21_V_per_m2": 2.72, "asymmetry": 0.04, "isotope": "2H", "quadrupole_coupling_size_MHz": 0.188, "highest_NQR_line_MHz": 0.143}, "Cu": {"Vzz_1e21_V_per_m2": -11.2, "asymmetry": 0.07, "Vzz_axis": "at 87° to its shortest bond (to O)", "isotope": "63Cu", "quadrupole_coupling_size_MHz": 59.5, "highest_NQR_line_MHz": 29.8}, "C1": {"Vzz_1e21_V_per_m2": 3.03, "asymmetry": 0.13}, "C2": {"Vzz_1e21_V_per_m2": 4.06, "asymmetry": 0.13}, "C3": {"Vzz_1e21_V_per_m2": 3.61, "asymmetry": 0.83}, "C4": {"Vzz_1e21_V_per_m2": 2.85, "asymmetry": 0.14}, "C5": {"Vzz_1e21_V_per_m2": 3.18, "asymmetry": 0.4}, "C6": {"Vzz_1e21_V_per_m2": -2.34, "asymmetry": 0.82}, "C7": {"Vzz_1e21_V_per_m2": 2.9, "asymmetry": 0.4}, "C8": {"Vzz_1e21_V_per_m2": -2.3, "asymmetry": 0.88}, "C9": {"Vzz_1e21_V_per_m2": 2.82, "asymmetry": 0.15}, "C10": {"Vzz_1e21_V_per_m2": 3.97, "asymmetry": 0.48}, "C11": {"Vzz_1e21_V_per_m2": 3.97, "asymmetry": 0.14}, "C12": {"Vzz_1e21_V_per_m2": 3.11, "asymmetry": 0.21}, "C13": {"Vzz_1e21_V_per_m2": 3.41, "asymmetry": 0.78}, "C14": {"Vzz_1e21_V_per_m2": 0.63, "asymmetry": 0.63}, "O1": {"Vzz_1e21_V_per_m2": 22.4, "asymmetry": 0.66, "isotope": "17O", "quadrupole_coupling_size_MHz": 13.9, "highest_NQR_line_MHz": 3.88}, "O2": {"Vzz_1e21_V_per_m2": 21.1, "asymmetry": 0.95, "isotope": "17O", "quadrupole_coupling_size_MHz": 13.1, "highest_NQR_line_MHz": 3.49}, "O3": {"Vzz_1e21_V_per_m2": -21.0, "asymmetry": 0.99, "isotope": "17O", "quadrupole_coupling_size_MHz": 13.0, "highest_NQR_line_MHz": 3.44}, "O4": {"Vzz_1e21_V_per_m2": -10.1, "asymmetry": 0.79, "isotope": "17O", "quadrupole_coupling_size_MHz": 6.23, "highest_NQR_line_MHz": 1.71}, "O5": {"Vzz_1e21_V_per_m2": -12.0, "asymmetry": 0.53, "isotope": "17O", "quadrupole_coupling_size_MHz": 7.45, "highest_NQR_line_MHz": 2.13}, "O6": {"Vzz_1e21_V_per_m2": 10.9, "asymmetry": 0.8, "isotope": "17O", "quadrupole_coupling_size_MHz": 6.72, "highest_NQR_line_MHz": 1.84}}}, "structure": {"cell": {"a": 6.66, "b": 10.282, "c": 10.766, "alpha": 69.32, "beta": 80.74, "gamma": 76.44}, "sites": [["N", "2i", 0.0272, 0.1984, 0.2392], ["N", "2i", 0.2304, 0.5832, 0.1889], ["N", "2i", 0.4231, 0.3295, 0.3262], ["H", "2i", 0.0043, 0.076, 0.8942], ["H", "2i", 0.0035, 0.8779, 0.3473], ["H", "2i", 0.0756, 0.6923, 0.5747], ["H", "2i", 0.1351, 0.7308, 0.0104], ["H", "2i", 0.1805, 0.57, 0.9085], ["H", "2i", 0.237, 0.4496, 0.7054], ["H", "2i", 0.3201, 0.4145, 0.9196], ["H", "2i", 0.361, 0.0098, 0.8945], ["H", "2i", 0.3755, 0.9506, 0.4239], ["H", "2i", 0.3756, 0.983, 0.136], ["H", "2i", 0.4048, 0.8643, 0.6707], ["H", "2i", 0.4423, 0.2084, 0.7083], ["Cu", "2i", 0.3526, 0.4123, 0.1372], ["C", "2i", 0.0611, 0.82, 0.17], ["C", "2i", 0.0649, 0.7942, 0.3042], ["C", "2i", 0.1418, 0.7112, 0.1155], ["C", "2i", 0.1508, 0.6574, 0.3847], ["C", "2i", 0.1511, 0.6154, 0.5259], ["C", "2i", 0.2373, 0.5566, 0.3207], ["C", "2i", 0.2396, 0.4817, 0.5979], ["C", "2i", 0.3351, 0.4183, 0.3954], ["C", "2i", 0.3373, 0.3796, 0.5342], ["C", "2i", 0.4349, 0.1852, 0.0242], ["C", "2i", 0.4385, 0.2415, 0.6011], ["C", "2i", 0.4643, 0.8462, 0.4715], ["C", "2i", 0.4761, 0.7986, 0.6097], ["C", "2i", 0.4934, 0.026, 0.0583], ["O", "2i", 0.0141, 0.3333, 0.1887], ["O", "2i", 0.0318, 0.8652, 0.823], ["O", "2i", 0.0979, 0.1353, 0.3491], ["O", "2i", 0.307, 0.5025, 0.9454], ["O", "2i", 0.3653, 0.2615, 0.9149], ["O", "2i", 0.4615, 0.2298, 0.1158]], "relaxed_in": "r²SCAN+rVV10", "starting_structure": "a measured one from the Crystallography Open Database"}, "ground_state": {"method": "r²SCAN+rVV10", "program": "dft", "energy_above_hull_meV_per_atom": 300, "magnetic_order": "antiferromagnetic", "kind_of_order_is_decided_in_this_method": false}, "notes_on_the_results": {"notes": ["By Löwdin's projections, Cu's d orbitals hold 9.29 electrons, and dxy + dx²−y² − (dxz + dyz)/2 − dz² is −0.58, with z along the axis of Vzz. These counts move charge from anions to cations, so they compare only between sites with like neighbours, and to about 0.03 electron. A positive imbalance makes Vzz more positive, but uneven p orbitals, which aren't counted, often outweigh it.", "Where the asymmetry is near 1, Vzz's sign and axis say little.", "The remaining notes are on the crystal's structure and ground state.", "Its volume ends 5% smaller than in the measured structure from which it began. The calculation leaves out thermal and zero-point expansion.", "The magnetic order is undecided, since the lowest states are too close to rank with confidence.", "The gap depends on the order: in r²SCAN+rVV10 and on the same k-points, another state, with a net moment of 1.0 μB per formula unit, has a gap that is 0.07 eV narrower."]}, "run_times": {"this_property": ["r²SCAN+rVV10 single point with electric field gradients (72 atoms, 72 k-points, spin-polarised): 4.2 min on 16 vCPUs (Intel Xeon).", "r²SCAN+rVV10 single point (72 atoms, 72 k-points, spin-polarised): 6.0 min on 16 vCPUs (Intel Xeon).", "Together these used 2.7 vCPU-hours."]}}